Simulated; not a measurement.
{"formula": "Na2CdTiF8", "space_group": "Cmmm", "property": "electric field gradients and quadrupole couplings", "method": {"name": "r²SCAN", "program": "dft", "known_error": "In our tests on 74 crystals, 83 quadrupole couplings of various elements lay typically 10% from the measured ones, and within 25% four times in five, though small ones can be far off."}, "notes": ["The gradients are for atoms at rest. Vzz is the tensor's principal value of largest size. A coupling is the size of eQVzz/h, for the isotope's tabulated quadrupole moment Q (Stone, IAEA, INDC(NDS)-0833, 2021). A site's number counts its element's sites in the structure's order.", "The remaining notes are on the crystal's structure and ground state.", "The gap of a halide in r²SCAN is typically 25 to 35% too narrow, by our tests."], "caution": "Some of these results are doubtful; see the notes after them.", "values": {"sites": {"Na": {"Vzz_1e21_V_per_m2": -0.5, "asymmetry": 0.8, "Vzz_axis": "along c", "isotope": "23Na", "quadrupole_coupling_size_MHz": 1.26, "highest_NQR_line_MHz": 0.691}, "Cd": {"Vzz_1e21_V_per_m2": -22.5, "asymmetry": 0.51}, "Ti": {"Vzz_1e21_V_per_m2": 2.22, "asymmetry": 0.74, "isotope": "49Ti", "quadrupole_coupling_size_MHz": 13.3, "highest_NQR_line_MHz": 2.68}, "F1": {"Vzz_1e21_V_per_m2": 8.31, "asymmetry": 0.06}, "F2": {"Vzz_1e21_V_per_m2": 4.97, "asymmetry": 0.22}, "F3": {"Vzz_1e21_V_per_m2": 4.76, "asymmetry": 0.97}}}, "structure": {"cell": {"a": 6.906, "b": 7.12, "c": 6.835}, "sites": [["Na", "4k", 0, 0, 0.2515], ["Cd", "2b", 0.5, 0, 0], ["Ti", "2c", 0.5, 0, 0.5], ["F", "4g", 0.203, 0, 0], ["F", "4h", 0.2304, 0, 0.5], ["F", "8n", 0, 0.3191, 0.2987]], "relaxed_in": "r²SCAN", "starting_structure": "a calculated one from the Alexandria database"}, "ground_state": {"method": "r²SCAN", "program": "dft", "energy_above_hull_meV_per_atom": 62, "magnetic_order": "none"}, "notes_on_the_results": {"notes": ["Where the asymmetry is near 1, Vzz's sign and axis say little."]}, "run_times": {"this_property": ["r²SCAN single point with electric field gradients (12 atoms, 216 k-points): 17 s on 4 vCPUs (Intel Xeon)."]}}